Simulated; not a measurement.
{"formula": "VNi5Pd2", "space_group": "Pbam", "property": "magnetocrystalline anisotropy and orbital moments", "method": {"name": "r²SCAN with spin–orbit coupling, in the projected form, by second variation, summed by tetrahedra, without the spins' canting", "program": "dft", "known_error": "On 20 ferromagnetic metals in our tests, given their measured structures and orders, it had the measured easy direction for 16 and the anisotropy constant within a factor of two for 10, but another order can reverse its sign. r²SCAN has no unique form for spins that can tilt. On 60 random magnets with small cells, in the DFT code but with smearing, older PAW data and coarser k-meshes, the spin–orbit part in its multicollinear form, which we trust less, differed from the projected form's by a median of 21%, and had the other sign for 6."}, "notes": ["The anisotropy field is 2K/M, the magnetic hardness is √(K/μ₀M²), and the bound on the energy product is for a coercivity as large as that field.", "The anisotropy is for 0 K, and includes the dipolar energy. We haven't tested the orbital moments against measurements.", "The remaining notes are on the crystal's structure and ground state.", "r²SCAN can give a metal moments that are too large, or that the real one lacks, and can choose the wrong order."], "values": {"anisotropy_constant_MJ_per_m3": 0.46, "anisotropy_energy_meV_per_magnetic_atom": 0.045, "easy_axis": "b", "hard_axis": "c", "direction_is_clear_of_the_k_point_error": true, "anisotropy_field_T": 5.0, "magnetic_hardness_parameter": 3.3, "bound_on_the_energy_product_kJ_per_m3": 10, "spin_magnetisation_T": 0.23, "orbital_moments_μB": {"spins along b": {"V": -0.006, "Ni1": 0.035, "Ni2": 0.067, "Ni3": 0.032, "Pd": 0.011}, "spins along a": {"V": -0.004, "Ni1": 0.049, "Ni2": 0.051, "Ni3": 0.03, "Pd": 0.01}}}, "structure": {"cell": {"a": 5.13, "b": 10.263, "c": 3.616}, "sites": [["V", "2a", 0, 0, 0], ["Ni", "2c", 0, 0.5, 0], ["Ni", "4g", 0, 0.2448, 0], ["Ni", "4h", 0.2475, 0.1242, 0.5], ["Pd", "4h", 0.245, 0.3746, 0.5]], "relaxed_in": "r²SCAN", "starting_structure": "a calculated one from the Alexandria database"}, "ground_state": {"method": "r²SCAN", "program": "dft", "energy_above_hull_meV_per_atom": 81, "magnetic_order": "ferrimagnetic"}, "notes_on_the_results": {"notes": ["In the calculated order, spins are opposed in all of the Ni2–V pairs at 2.51 Å and in none of the Ni2–Ni3 pairs at 2.53 Å. An element's sites are numbered as they come in the structure. The real crystal's pattern can be another.", "Spin–orbit coupling is added to the collinear state by second variation. In r²SCAN the spin moments within atomic spheres are V −0.81, Ni1 0.56, Ni2 0.66, Ni3 0.48, Pd 0.12 μB. The magnetic atoms are taken to be those of V, Ni1, Ni2 and Ni3.", "The easiest direction is b. Spins along a cost 0.045 meV per magnetic atom more, and along c, the hardest, 0.050. The barrier between the first two is K = 0.46 MJ/m³, to within about 0.02 from the k-points and how they are summed.", "In meV per magnetic atom, the energy along a less that along b is made of +0.046 from spin–orbit coupling in second variation with smearing, +0.001 from removing the smearing and −0.001 from the dipolar fields between the atoms (without a sample's shape). Half the change in each element's spin–orbit energy is V −0.001, Ni +0.051, Pd −0.007. That splits what two elements cause together equally between them, and would add up to the first part if second order were exact.", "Orbital moments are means over a site's atoms, projected on orthogonalised (Löwdin) atomic orbitals, in second variation, and positive where parallel to the atom's spin.", "The dipolar part is summed over the spin density of the run without spin–orbit coupling. It leaves out each atom's field on itself, taking an atom to be all the points that lie nearest to it.", "In its projected form, r²SCAN sees the spin density only along the direction that is being tested, so a tilt of the spins away from that direction has no exchange field. Symmetry lets the spins cant when they lie along some of these directions. The projected form leaves out the energy of that canting, which can exceed the whole anisotropy, and reverse its sign.", "The finest k-mesh has 5,832 points. The directions' energies are summed on it by tetrahedra, which have no smearing but converge more slowly with the k-mesh. The density, the spin and orbital moments and the elements' shares have a Gaussian smearing of 0.1 eV. The PAW data and the cutoff, of 528 eV, are the defaults of the DFT code."]}, "run_times": {"this_property": ["r²SCAN single point (16 atoms, 216 k-points, spin-polarised): 41 s on 8 vCPUs (Intel Xeon).", "NumPy and SciPy, dipolar sum over the spin density: 6 s on 8 vCPUs (Intel Xeon).", "r²SCAN single point with force-theorem magnetic anisotropy, continued from the converged state, 2 runs (16 atoms, 216 k-points, spin-polarised): 6.7 min (1,728-point k-mesh for the non-self-consistent bands) and 16 min (5,832-point k-mesh for the non-self-consistent bands) on 8 vCPUs (Intel Xeon).", "Together these used 3.2 vCPU-hours."]}}